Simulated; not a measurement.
{"series": "on Si(100)-(2×1), with one H on each dimer atom: SiMe₃L swaps L for the hydrogen of Si–H", "what_changes": "the ligand L", "about": "These values are gathered from the members' own records, and the series may have further members that aren't given here. A pair of members is compared in the methods that have both. The methods disagree on it if two put it in opposite orders, each by more than any stated margin, and it's otherwise too close to tell if one is within that margin. Signs are counted likewise. A percentage is null where the mean size is within the margin. Agreement between methods doesn't show that they're right.", "quantities": [{"quantity": "the adsorption energy, in eV", "methods_and_checks": ["Plane-wave PAW DFT on slabs in the DFT code, with no zero-point terms. A learned potential proposed the structures, r²SCAN+rVV10 converged them, and any other method is a single point on those. This sort of step hasn't been checked against measurements. Where 17 of our saddles' energies from the gas were set against experiments, mostly for small molecules on silicon and metals, r²SCAN+rVV10 was off by 0.38 eV on average (70% of their mean size), and too low in 16. On the same structures the error was 0.30 eV (55%) in rev-vdW-DF2, 0.28 eV (51%) in RPBE. RPBE has no dispersion term, so can put a state that dispersion binds, as it does a large adsorbed molecule, far too high. The methods' agreement is therefore also counted without it. A value “on a cluster” is a hybrid's on the slab, corrected to the named method on a cluster that is cut from it, and so isn't independent of that hybrid's."], "members": [{"member": "Cl", "note": "Its own record lists a doubt.", "r²SCAN+rVV10": -0.29, "CCSD(T) on a cluster": -0.38, "HSE06-D3(BJ)": -0.43, "rev-vdW-DF2": -0.31, "RPBE": 0.29, "ωB97M-V": -0.39}, {"member": "NMe₂", "r²SCAN+rVV10": -0.43, "CCSD(T) on a cluster": -0.51, "HSE06-D3(BJ)": -0.56, "rev-vdW-DF2": -0.45, "RPBE": 0.32, "ωB97M-V": -0.52}], "agreement": {"margin": 0.03, "all methods but CCSD(T) on a cluster and RPBE": {"on_each_member's_sign": {"agree": 2, "disagree": 0}, "on_each_pair's_order": {"agree": 1, "disagree": 0}}, "all methods": {"on_each_member's_sign": {"agree": 0, "disagree": 2}, "on_each_pair's_order": {"agree": 0, "disagree": 0, "too_close_to_tell": 1}}, "HSE06-D3(BJ) against r²SCAN+rVV10": {"on_each_member's_sign": {"agree": 2, "disagree": 0}, "on_each_pair's_order": {"agree": 1, "disagree": 0}, "mean_difference": -0.135, "mean_absolute_difference_as_percent_of_the_mean_size": 37.5, "mean_absolute_difference_in_changes_between_members_as_percent_of_their_mean_size": 7.1}, "rev-vdW-DF2 against r²SCAN+rVV10": {"on_each_member's_sign": {"agree": 2, "disagree": 0}, "on_each_pair's_order": {"agree": 1, "disagree": 0}, "mean_difference": -0.02, "mean_absolute_difference_as_percent_of_the_mean_size": 5.6, "mean_absolute_difference_in_changes_between_members_as_percent_of_their_mean_size": 0.0}, "ωB97M-V against r²SCAN+rVV10": {"on_each_member's_sign": {"agree": 2, "disagree": 0}, "on_each_pair's_order": {"agree": 1, "disagree": 0}, "mean_difference": -0.095, "mean_absolute_difference_as_percent_of_the_mean_size": 26.4, "mean_absolute_difference_in_changes_between_members_as_percent_of_their_mean_size": 7.1}, "CCSD(T) on a cluster against r²SCAN+rVV10": {"on_each_member's_sign": {"agree": 2, "disagree": 0}, "on_each_pair's_order": {"agree": 1, "disagree": 0}, "mean_difference": -0.085, "mean_absolute_difference_as_percent_of_the_mean_size": 23.6, "mean_absolute_difference_in_changes_between_members_as_percent_of_their_mean_size": 7.1}, "RPBE against r²SCAN+rVV10": {"on_each_member's_sign": {"agree": 0, "disagree": 2}, "on_each_pair's_order": {"agree": 0, "disagree": 0, "too_close_to_tell": 1}, "mean_difference": 0.665, "mean_absolute_difference_as_percent_of_the_mean_size": 184.7, "mean_absolute_difference_in_changes_between_members_as_percent_of_their_mean_size": 121.4}}}, {"quantity": "the reaction energy, in eV", "methods_and_checks": ["Plane-wave PAW DFT on slabs in the DFT code, with no zero-point terms. A learned potential proposed the structures, r²SCAN+rVV10 converged them, and any other method is a single point on those. This sort of step hasn't been checked against measurements. Where 17 of our saddles' energies from the gas were set against experiments, mostly for small molecules on silicon and metals, r²SCAN+rVV10 was off by 0.38 eV on average (70% of their mean size), and too low in 16. On the same structures the error was 0.30 eV (55%) in rev-vdW-DF2, 0.28 eV (51%) in RPBE. RPBE has no dispersion term, so can put a state that dispersion binds, as it does a large adsorbed molecule, far too high. The methods' agreement is therefore also counted without it. A value “on a cluster” is a hybrid's on the slab, corrected to the named method on a cluster that is cut from it, and so isn't independent of that hybrid's."], "members": [{"member": "Cl", "note": "Its own record lists a doubt.", "r²SCAN+rVV10": 0.23, "CCSD(T) on a cluster": 0.22, "HSE06-D3(BJ)": 0.17, "rev-vdW-DF2": 0.17, "RPBE": 0.23, "ωB97M-V": 0.22}, {"member": "NMe₂", "r²SCAN+rVV10": -0.03, "CCSD(T) on a cluster": -0.05, "HSE06-D3(BJ)": -0.09, "rev-vdW-DF2": -0.07, "RPBE": 0.19, "ωB97M-V": -0.05}], "agreement": {"margin": 0.03, "all methods but CCSD(T) on a cluster and RPBE": {"on_each_member's_sign": {"agree": 1, "disagree": 0, "too_close_to_tell": 1}, "on_each_pair's_order": {"agree": 1, "disagree": 0}}, "all methods": {"on_each_member's_sign": {"agree": 1, "disagree": 1}, "on_each_pair's_order": {"agree": 1, "disagree": 0}}, "HSE06-D3(BJ) against r²SCAN+rVV10": {"on_each_member's_sign": {"agree": 1, "disagree": 0, "too_close_to_tell": 1}, "on_each_pair's_order": {"agree": 1, "disagree": 0}, "mean_difference": -0.06, "mean_absolute_difference_as_percent_of_the_mean_size": 46.2, "mean_absolute_difference_in_changes_between_members_as_percent_of_their_mean_size": 0.0}, "rev-vdW-DF2 against r²SCAN+rVV10": {"on_each_member's_sign": {"agree": 1, "disagree": 0, "too_close_to_tell": 1}, "on_each_pair's_order": {"agree": 1, "disagree": 0}, "mean_difference": -0.05, "mean_absolute_difference_as_percent_of_the_mean_size": 38.5, "mean_absolute_difference_in_changes_between_members_as_percent_of_their_mean_size": 7.7}, "ωB97M-V against r²SCAN+rVV10": {"on_each_member's_sign": {"agree": 1, "disagree": 0, "too_close_to_tell": 1}, "on_each_pair's_order": {"agree": 1, "disagree": 0}, "mean_difference": -0.015, "mean_absolute_difference_as_percent_of_the_mean_size": 11.5, "mean_absolute_difference_in_changes_between_members_as_percent_of_their_mean_size": 3.8}, "CCSD(T) on a cluster against r²SCAN+rVV10": {"on_each_member's_sign": {"agree": 1, "disagree": 0, "too_close_to_tell": 1}, "on_each_pair's_order": {"agree": 1, "disagree": 0}, "mean_difference": -0.015, "mean_absolute_difference_as_percent_of_the_mean_size": 11.5, "mean_absolute_difference_in_changes_between_members_as_percent_of_their_mean_size": 3.8}, "RPBE against r²SCAN+rVV10": {"on_each_member's_sign": {"agree": 1, "disagree": 0, "too_close_to_tell": 1}, "on_each_pair's_order": {"agree": 1, "disagree": 0}, "mean_difference": 0.11, "mean_absolute_difference_as_percent_of_the_mean_size": 84.6, "mean_absolute_difference_in_changes_between_members_as_percent_of_their_mean_size": 84.6}}}]}